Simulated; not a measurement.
{"formula": "TaMnSi", "space_group": "P-62m", "property": "a calculation that gave no result", "of": {"calculation": "magnetocrystalline anisotropy", "settings": {"functional": "r2SCAN", "self-consistent": false}}, "method": {"name": "magnetocrystalline anisotropy, for the crystal as relaxed in r²SCAN", "program": "dft"}, "notes": ["The remaining notes are on the crystal's structure and ground state.", "A real form can lie above another if it is made at high pressure or temperature. DFT can also misrank two forms, as r²SCAN puts rutile above anatase, and hcp Co above bcc.", "A non-collinear magnetic order, of which none was calculated, may be lower.", "r²SCAN can give a metal moments that are too large, or that the real one lacks, and can choose the wrong order."], "caution": "The crystal's structure or ground state is in some doubt; see the notes after the results.", "structure": {"cell": {"a": 6.442, "c": 3.516}, "sites": [["Ta", "3f", 0.4114, 0, 0], ["Mn", "3g", 0.7502, 0, 0.5], ["Si", "1a", 0, 0, 0], ["Si", "2d", "1/3", "2/3", 0.5]], "relaxed_in": "r²SCAN", "starting_structure": "a calculated one from the Materials Project"}, "ground_state": {"method": "r²SCAN", "program": "dft", "energy_above_hull_meV_per_atom": 24, "magnetic_order": "antiferromagnetic"}, "notes_on_the_results": {"notes": ["The anisotropy is not settled, since the spins' response to spin–orbit coupling comes out unstable. An unstable response may be the method's fault, or the calculated collinear order may be no minimum.", "The remaining notes are on the crystal's structure and ground state.", "The crystal lies 24 meV per atom above another structure of this formula, one built by analogy with a form of TaFeSi, in space group Pnma.", "In its magnetic order, a distortion shifts atoms by up to 0.02 Å, which is averaged out in the structure that is given."]}, "run_times": {"this_calculation": ["r²SCAN single point with force-theorem magnetic anisotropy, stopped by an error, 3 runs (18 atoms, 162 k-points, spin-polarised): 82 s to 2.6 min each on 16 vCPUs (AMD EPYC), summing to 5.3 min."]}}